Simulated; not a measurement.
{"formula": "RbNaTiO3", "space_group": "C2/c", "property": "electronic permittivity and Born charges", "method": {"name": "HSE06 perturbation theory, with the ions held, on the structure from r²SCAN", "program": "dft", "known_error": "In our tests of HSE06 on 19 crystals without moments, the electronic permittivity was typically 2% from the measured one, and at worst 35% too low."}, "notes": ["The indices and the reflectance, at normal incidence, hold well below the gap and above the vibrations, and the polarisability is by Clausius and Mossotti's relation. A single permittivity is a mean over directions, and the single index and the reflectance follow from the mean electronic permittivity. The principal indices are listed lowest first, and the birefringence is their spread.", "Tensors have x along a and y in the plane of a and b, and a Born tensor is that of the atom at its site's listed position, with a row for each direction of the field. An element's sites are numbered in the structure's order.", "The structure's stability wasn't tested in HSE06.", "The remaining notes are on the crystal's structure and ground state.", "In a wide-gap oxide of Ti, V, Nb, Ta, Mo or W, the gap in r²SCAN is typically 0 to 15% below the measured edge of absorption, by our tests."], "structure": {"cell": {"a": 5.879, "b": 10.965, "c": 5.54, "beta": 92.3}, "sites": [["Rb", "4e", 0, 0.2326, 0.25], ["Na", "4e", 0, 0.9244, 0.25], ["Ti", "4e", 0, 0.5517, 0.25], ["O", "4e", 0, 0.7118, 0.25], ["O", "8f", 0.2146, 0.4924, 0.4985]], "relaxed_in": "r²SCAN", "starting_structure": "a calculated one from the Materials Project"}, "values": {"electronic_permittivity": 3.06, "refractive_index": 1.75, "principal_refractive_indices": [1.657, 1.736, 1.852], "birefringence": 0.195, "reflectance_below_the_gap": 0.074, "electronic_polarisability_Å3_per_formula_unit": 8.68, "electronic_permittivity_tensor": [[2.75, 0, -0.02], [0, 3.01, 0], [-0.02, 0, 3.43]], "born_charges_e": [{"site": "Rb", "mean": 1.24, "tensor": [[1.28, 0, 0.01], [0, 1.18, 0], [0.01, 0, 1.27]]}, {"site": "Na", "mean": 1.16, "tensor": [[1.33, 0, 0], [0, 1.15, 0], [0.01, 0, 1.01]]}, {"site": "Ti", "mean": 3.69, "tensor": [[2.51, 0, -0.13], [0, 3.22, 0], [-0.16, 0, 5.32]]}, {"site": "O1", "mean": -1.88, "tensor": [[-1.23, 0, 0.03], [0, -3.04, 0], [0.07, 0, -1.38]]}, {"site": "O2", "mean": -2.1, "tensor": [[-1.94, 0.05, 0.04], [0.08, -1.26, 0.53], [0.03, 0.83, -3.11]]}]}, "ground_state": {"method": "r²SCAN", "program": "dft", "energy_above_hull_meV_per_atom": 0, "magnetic_order": "none"}, "run_times": {"this_property": ["HSE06 single point (12 atoms, 16 k-points): 9 s on 16 vCPUs (AMD EPYC).", "HSE06 DFPT permittivity and Born charges with their ground state (12 atoms, 16 k-points, further k-points of its own for the field's response): 47 s on 16 vCPUs (AMD EPYC).", "Together these used 15 vCPU-minutes."]}}